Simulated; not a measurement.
{"formula": "CsEuS2", "space_group": "R-3m", "property": "magnetic ground state among collinear orders", "method": {"name": "r²SCAN+rVV10", "program": "dft", "known_error": "On compounds whose moments are Eu's in our tests, it told rightly whether a magnet has a net moment or is an antiferromagnet in 40 of 65, gave a net moment to 25 of the 51 antiferromagnets, and gave moments to all 6 that have no magnetic order. Its competing phases and elements may have used one too. Put on one zero, their energies agreed within 0.13 meV per atom in nine of ten, but about one magnetic run in fifty ended in another state."}, "notes": ["The moments are spins alone, and a site's is that within a sphere whose radius is about 0.4 of its atom's shortest bond.", "The polarisation is averaged over about 0.1 eV.", "r²SCAN can make the volume of a compound of divalent Eu 5% too small. It also binds trivalent Eu too weakly, by about 0.6 eV for each Eu atom beyond its usual error, in our test against measurement."], "caution": "Some of these results are doubtful; see the notes after them.", "values": {"magnetic_order": "ferromagnetic", "kind_of_order_is_decided_in_this_method": false, "net_moment_μB_per_formula_unit": 6.0, "magnetisation_T": 0.58, "site_moments_μB": {"Eu": 6.32, "S": -0.18}, "spin_polarisation_at_fermi_level_percent": 100, "whole_band_gap_of_the_insulating_spin_eV": 3.05, "list_of_orders": [{"order": "spins opposed in none of the Eu–Eu pairs at 4.20 Å and all at 8.30 Å", "energy_meV_per_magnetic_atom": -0.2}, {"order": "spins opposed in none of the Eu–Eu pairs at 4.20 Å and half at 8.30 Å", "energy_meV_per_magnetic_atom": -0.1}, {"order": "parallel spins", "energy_meV_per_magnetic_atom": 0}, {"order": "spins opposed in 1/3 of the Eu–Eu pairs at 4.20 Å and 5/6 at 8.30 Å", "energy_meV_per_magnetic_atom": 20}]}, "structure": {"cell": {"a": 4.202, "c": 23.8}, "sites": [["Cs", "3a", 0, 0, 0], ["Eu", "3b", 0, 0, 0.5], ["S", "6c", 0, 0, 0.2277]], "relaxed_in": "r²SCAN+rVV10", "starting_structure": "a calculated one from the Materials Project"}, "ground_state": {"method": "r²SCAN+rVV10", "program": "dft", "energy_above_hull_meV_per_atom": 30}, "notes_on_the_results": {"notes": ["By their coarse meshes of k-points, the list's energies can be several meV off.", "Its Eu has a moment of about 6 μB, which marks it as trivalent, or nearly so. The real trivalent ion has no moment in its ground state, since its orbital moment, which is left out here, cancels its spin. r²SCAN+rVV10 also puts its one empty majority-spin 4f level at or just above the Fermi level, which closes any real gap or makes it far too narrow.", "The magnetic order is undecided, since the lowest states are too close to rank with confidence. One of them has opposed spins and no net moment, and the values are for another.", "This is the lowest state found from 11 collinear starts. The list's distances and energies, per Eu, are from rougher runs with fewer k-points, on the structure relaxed from parallel spins. With the full k-points, and relaxed only where that promised a gain, the best other state lies 0.1 meV per Eu higher. The list leaves out further states, from +28 up.", "It is a half-metal, with its gap in the minority spin. r²SCAN puts europium's filled 4f states too high, which often closes a gap, and then makes its magnetic order and spin polarisation unreliable. In that functional the crystal's electrons nearly fill whole bands, so the real one may well be a semiconductor.", "r²SCAN+rVV10 can choose the wrong magnetic order in a metal."]}}